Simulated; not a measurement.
{"series": "The residual resistivity of ZrN (rock salt) with O on sites of N", "what_changes": "their number", "about": "These values are gathered from the members' own records, and the series may have further members that aren't given here. A pair of members is compared in the methods that have both. The methods disagree on it if two put it in opposite orders, each by more than any stated margin, and it's otherwise too close to tell if one is within that margin. Signs are counted likewise. A percentage is null where the mean size is within the margin. Agreement between methods doesn't show that they're right.", "quantities": [{"quantity": "the residual resistivity, in µΩ·cm", "methods_and_checks": ["The Kubo–Greenwood formula on plane-wave DFT in VASP, with our own extrapolation from an added scattering rate η to none, in three random supercells of about 200 sites, with their atoms at rest after relaxations by a learned potential and then PBEsol. The cells' scatter leaves a value unsure by several per cent or more, in all the methods alike, so close members' order is unsure. We didn't calculate whether a crystal would hold so much disorder. We compared about 680 of our results with about 3 defects for each 100 sites, in PBEsol, with the dilute limit by another method and program, which they needn't match exactly. In hosts with ample carriers, about 530 defects with no spin gave a median of 0.99 times that limit, with four fifths between 0.78 and 1.22 times, and all between 0.3 and 2.5. Another 70 weak scatterers, whose limit is under 5 µΩ·cm, gave 0.8 to 2.3 times, and 34 that were run with spin 0.2 to 1.9. In semimetals and other hosts with few carriers, 46 gave 0.1 to 3.3 times. That leaves out the cases that we call unresolved and ten whose guests lay in another place, and no larger amount was compared. The functionals share these errors, so their spread is no bound on them. This method narrowly passed its lab check on crystals. r²SCAN (or PBEsol, for three with moments) was off by a factor of 1.32 on average, where our limit for passing is 1.35, against the measured residual resistivities of 21 crystals with 2 to 26% of vacancies or solutes. It gave 0.6 to 1.3 times the measured value, but 3.5 times for one nitride whose perfect crystal is unstable. It put in the right order all ten pairs that differ only in amount, and whose measured values differ by over 20%. None had interstitials or exchanged atoms, and none was of NiAl, TiN, Ru, Mo, Rh or Ir."], "members": [{"member": "2.9 for each 100 of all its sites, which is 6% of its N sites", "r²SCAN": 8.4, "PBEsol": 8.0, "LDA": 7.9}, {"member": "5.8 for each 100 of all its sites, which is 12% of its N sites", "r²SCAN": 13.5, "PBEsol": 12.7, "LDA": 12.6}, {"member": "12.0 for each 100 of all its sites, which is 24% of its N sites", "r²SCAN": 23.6, "PBEsol": 21.6, "LDA": 21.3}], "agreement": {"margin": 2.0, "all methods": {"on_each_member's_sign": {"agree": 3, "disagree": 0}, "on_each_pair's_order": {"agree": 3, "disagree": 0}}, "PBEsol against r²SCAN": {"on_each_member's_sign": {"agree": 3, "disagree": 0}, "on_each_pair's_order": {"agree": 3, "disagree": 0}, "mean_difference": -1.07, "mean_absolute_difference_as_percent_of_the_mean_size": 7.0, "mean_absolute_difference_in_changes_between_members_as_percent_of_their_mean_size": 10.5}, "LDA against r²SCAN": {"on_each_member's_sign": {"agree": 3, "disagree": 0}, "on_each_pair's_order": {"agree": 3, "disagree": 0}, "mean_difference": -1.23, "mean_absolute_difference_as_percent_of_the_mean_size": 8.1, "mean_absolute_difference_in_changes_between_members_as_percent_of_their_mean_size": 11.8}}}]}